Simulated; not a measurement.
{"material": "amorphous La₀.₆Y₀.₄O₁.₅ on 4H-SiC", "family": "amorphous insulators on GaN and silicon carbide", "design": {"channel": "4H-SiC", "host": "La", "guest": "Y", "share": 0.4, "nitrogen": 0}, "what": "one periodic stack of partly crystallised La₀.₆Y₀.₄O₁.₅ and 4H-SiC(0001), with two interfaces", "formula": "La20Y14C120H24O63Si120", "method": "Quenched from the melt with the learned potential PET-MAD, and partly relaxed in r²SCAN with the channel's inner planes held. The barriers use this stack's line-up, HSE06 edges for the channel, and dielectric-dependent PBE0 edges for the vibrating glass. The channel is two mirrored halves, whose backs are capped with hydrogen and face each other across a gap.", "check_against_measurements": {"summary": "Barriers for holes were compared with 18 photoemission values from three groups, mostly of simple oxides on GaN. A change of insulator within one group's values was 0.63 eV off, against 1.03 eV for predicting no change, but among the metal oxides alone it was hardly better than predicting no change. Barriers for electrons failed the same check (1.6 eV off, no better than no change), and oxynitrides, the interface's own dipole and the other properties are unchecked.", "properties": {"barrier for holes": {"bar": "missed, with an error in a change of 0.63 eV, where 0.5 was allowed and predicting no change gives 1.03", "least_change_taken_as_resolved": "0.65 eV"}}, "failed": {"barrier for electrons": "an error in a change of 1.63 eV, against a bar of 0.50 and 1.60 for predicting no change"}}, "known_limit": "Against 12 measured cases on GaN and SiC, ten of this method's conduction edges were within about 0.8 eV, as often high as low. MgO's was about 3 eV too low, and that of an oxide of Al and Ti 1.5 eV too high. So a change in the barrier for electrons between insulators was no better than predicting none.", "caveats": ["By our own rule, a cell is partly crystallised if its cations' strongest Bragg peak is over half a perfect crystal's. Glassy ones have 0.15 to 0.4 of it, and some lie between.", "The hybrid's gaps of these glasses can miss those of real films by about 2 eV either way. Silica's is 9.9 eV against a measured 8.9 (Afanas'ev and Stesmans, 2000), and MgO's barriers on GaN are 2.3 eV for holes and 0.1 for electrons, against a measured 1.2 and 2.8 (Supardan and colleagues, 2019)."], "caution": "Some of these results are doubtful; see the notes after them.", "quench_ps": 13.8, "partly_crystallised": true, "strongest_bragg_peak_of_the_cations": 0.701, "barriers_ev": {"electrons": 0.692, "holes": 1.47}, "r2scan_gap_at_one_k_point_ev": 1.375, "largest_force_left_ev_angstrom": 0.395, "structure_from_learned_potential": {"lattice_angstrom": [[9.228, 5.328, 0.0], [-9.228, 5.328, 0.0], [0.0, 0.0, 45.873]], "sites_fractional": [["Si", 0.0051, 0.5035, 0.5983], ["Si", 0.1715, 0.8338, 0.599], ["Si", 0.0024, 0.0052, 0.5968], ["Si", 0.1637, 0.3329, 0.5972], ["Si", 0.3419, 0.6711, 0.5972], ["Si", 0.3364, 0.167, 0.5996], ["Si", 0.4983, 0.4968, 0.5984], ["Si", 0.6693, 0.8411, 0.5965], ["Si", 0.5041, 0.0034, 0.5989], ["Si", 0.6696, 0.3346, 0.5972], ["Si", 0.8337, 0.6735, 0.5987], ["Si", 0.8346, 0.1698, 0.5931], ["C", 0.1711, 0.6681, 0.5841], ["C", 0.3357, 0.0015, 0.5847], ["C", 0.1708, 0.1692, 0.5839], ["C", 0.3338, 0.4995, 0.5839], ["C", 0.5034, 0.8385, 0.5829], ["C", 0.5016, 0.3331, 0.5842], ["C", 0.6652, 0.6686, 0.5846], ["C", 0.8366, 0.0032, 0.5821], ["C", 0.6675, 0.1689, 0.5827], ["C", 0.8368, 0.5051, 0.5848], ["C", 0.0031, 0.8362, 0.5846], ["C", 0.0011, 0.3374, 0.5828], ["Si", 0.1674, 0.6671, 0.5429], ["Si", 0.3335, 0.0002, 0.5434], ["Si", 0.168, 0.167, 0.5428], ["Si", 0.3335, 0.4998, 0.5428], ["Si", 0.5002, 0.8343, 0.5424], ["Si", 0.4997, 0.333, 0.543], ["Si", 0.6661, 0.6666, 0.543], ["Si", 0.8338, 0.0005, 0.5416], ["Si", 0.6664, 0.1667, 0.542], ["Si", 0.8341, 0.5013, 0.5432], ["Si", 0.0007, 0.8336, 0.5431], ["Si", 0.0001, 0.3342, 0.542], ["C", 0.1667, 0.5, 0.5289], ["C", 0.3333, 0.8333, 0.5289], ["C", 0.1667, 1.0, 0.5289], ["C", 0.3333, 0.3333, 0.5289], ["C", 0.5, 0.6667, 0.5289], ["C", 0.5, 0.1667, 0.5289], ["C", 0.6667, 0.5, 0.5289], ["C", 0.8333, 0.8333, 0.5289], ["C", 0.6667, 1.0, 0.5289], ["C", 0.8333, 0.3333, 0.5289], ["C", 0.0, 0.6667, 0.5289], ["C", 0.0, 0.1667, 0.5289], ["Si", 0.1667, 0.5, 0.4876], ["Si", 0.3333, 0.8333, 0.4876], ["Si", 0.1667, 1.0, 0.4876], ["Si", 0.3333, 0.3333, 0.4876], ["Si", 0.5, 0.6667, 0.4876], ["Si", 0.5, 0.1667, 0.4876], ["Si", 0.6667, 0.5, 0.4876], ["Si", 0.8333, 0.8333, 0.4876], ["Si", 0.6667, 1.0, 0.4876], ["Si", 0.8333, 0.3333, 0.4876], ["Si", 0.0, 0.6667, 0.4876], ["Si", 0.0, 0.1667, 0.4876], ["C", 0.1667, 0.6667, 0.4739], ["C", 0.3333, 0.0, 0.4739], ["C", 0.1667, 0.1667, 0.4739], ["C", 0.3333, 0.5, 0.4739], ["C", 0.5, 0.8333, 0.4739], ["C", 0.5, 0.3333, 0.4739], ["C", 0.6667, 0.6667, 0.4739], ["C", 0.8333, 0.0, 0.4739], ["C", 0.6667, 0.1667, 0.4739], ["C", 0.8333, 0.5, 0.4739], ["C", 0.0, 0.8333, 0.4739], ["C", 0.0, 0.3333, 0.4739], ["Si", 0.1667, 0.6667, 0.4327], ["Si", 0.3333, 0.0, 0.4327], ["Si", 0.1667, 0.1667, 0.4327], ["Si", 0.3333, 0.5, 0.4327], ["Si", 0.5, 0.8333, 0.4327], ["Si", 0.5, 0.3333, 0.4327], ["Si", 0.6667, 0.6667, 0.4327], ["Si", 0.8333, 0.0, 0.4327], ["Si", 0.6667, 0.1667, 0.4327], ["Si", 0.8333, 0.5, 0.4327], ["Si", 0.0, 0.8333, 0.4327], ["Si", 0.0, 0.3333, 0.4327], ["C", 1.0, 0.5, 0.4191], ["C", 0.1667, 0.8333, 0.4191], ["C", 0.0, 0.0, 0.4191], ["C", 0.1667, 0.3333, 0.4191], ["C", 0.3333, 0.6667, 0.4191], ["C", 0.3333, 0.1667, 0.4191], ["C", 0.5, 0.5, 0.4191], ["C", 0.6667, 0.8333, 0.4191], ["C", 0.5, 1.0, 0.4191], ["C", 0.6667, 0.3333, 0.4191], ["C", 0.8333, 0.6667, 0.4191], ["C", 0.8333, 0.1667, 0.4191], ["Si", 1.0, 0.5, 0.3778], ["Si", 0.1667, 0.8333, 0.3778], ["Si", 0.0, 0.0, 0.3778], ["Si", 0.1667, 0.3333, 0.3778], ["Si", 0.3333, 0.6667, 0.3778], ["Si", 0.3333, 0.1667, 0.3778], ["Si", 0.5, 0.5, 0.3778], ["Si", 0.6667, 0.8333, 0.3778], ["Si", 0.5, 1.0, 0.3778], ["Si", 0.6667, 0.3333, 0.3778], ["Si", 0.8333, 0.6667, 0.3778], ["Si", 0.8333, 0.1667, 0.3778], ["C", 0.1667, 0.6667, 0.3641], ["C", 0.3333, 0.0, 0.3641], ["C", 0.1667, 0.1667, 0.3641], ["C", 0.3333, 0.5, 0.3641], ["C", 0.5, 0.8333, 0.3641], ["C", 0.5, 0.3333, 0.3641], ["C", 0.6667, 0.6667, 0.3641], ["C", 0.8333, 0.0, 0.3641], ["C", 0.6667, 0.1667, 0.3641], ["C", 0.8333, 0.5, 0.3641], ["C", 0.0, 0.8333, 0.3641], ["C", 0.0, 0.3333, 0.3641], ["H", 0.1667, 0.6667, 0.3408], ["H", 0.3333, 0.0, 0.3408], ["H", 0.1667, 0.1667, 0.3408], ["H", 0.3333, 0.5, 0.3408], ["H", 0.5, 0.8333, 0.3408], ["H", 0.5, 0.3333, 0.3408], ["H", 0.6667, 0.6667, 0.3408], ["H", 0.8333, 0.0, 0.3408], ["H", 0.6667, 0.1667, 0.3408], ["H", 0.8333, 0.5, 0.3408], ["H", 0.0, 0.8333, 0.3408], ["H", 0.0, 0.3333, 0.3408], ["Si", 0.001, 0.4995, 0.9984], ["Si", 0.164, 0.8311, 0.9997], ["Si", 0.0022, 0.0019, 0.0034], ["Si", 0.1705, 0.3326, 0.9986], ["Si", 0.3325, 0.6668, 0.998], ["Si", 0.335, 0.1645, 0.0], ["Si", 0.503, 0.508, 0.9997], ["Si", 0.6722, 0.8387, 0.0002], ["Si", 0.5028, 0.0017, 0.9972], ["Si", 0.6662, 0.3382, 0.9985], ["Si", 0.8309, 0.6728, 0.0001], ["Si", 0.8352, 0.1674, 0.9997], ["C", 0.166, 0.6654, 0.013], ["C", 0.3342, 0.9977, 0.0131], ["C", 0.1708, 0.1691, 0.0141], ["C", 0.3328, 0.5013, 0.0132], ["C", 0.5004, 0.8344, 0.0124], ["C", 0.4999, 0.3362, 0.0131], ["C", 0.6671, 0.6707, 0.0148], ["C", 0.8358, 0.0037, 0.015], ["C", 0.6676, 0.1696, 0.0125], ["C", 0.8351, 0.5034, 0.0124], ["C", 0.0008, 0.8343, 0.0146], ["C", 0.003, 0.3345, 0.0127], ["Si", 0.1666, 0.6662, 0.0543], ["Si", 0.3339, 0.9994, 0.0543], ["Si", 0.1673, 0.1671, 0.0551], ["Si", 0.3331, 0.5004, 0.0543], ["Si", 0.4996, 0.8334, 0.054], ["Si", 0.5001, 0.3339, 0.0544], ["Si", 0.6664, 0.6672, 0.0551], ["Si", 0.8338, 0.0006, 0.0555], ["Si", 0.6664, 0.167, 0.0541], ["Si", 0.8337, 0.5004, 0.0542], ["Si", 0.0002, 0.8335, 0.0553], ["Si", 0.0008, 0.3339, 0.0543], ["C", 0.1667, 0.5, 0.0685], ["C", 0.3333, 0.8333, 0.0685], ["C", 0.1667, 1.0, 0.0685], ["C", 0.3333, 0.3333, 0.0685], ["C", 0.5, 0.6667, 0.0685], ["C", 0.5, 0.1667, 0.0685], ["C", 0.6667, 0.5, 0.0685], ["C", 0.8333, 0.8333, 0.0685], ["C", 0.6667, 1.0, 0.0685], ["C", 0.8333, 0.3333, 0.0685], ["C", 0.0, 0.6667, 0.0685], ["C", 0.0, 0.1667, 0.0685], ["Si", 0.1667, 0.5, 0.1098], ["Si", 0.3333, 0.8333, 0.1098], ["Si", 0.1667, 1.0, 0.1098], ["Si", 0.3333, 0.3333, 0.1098], ["Si", 0.5, 0.6667, 0.1098], ["Si", 0.5, 0.1667, 0.1098], ["Si", 0.6667, 0.5, 0.1098], ["Si", 0.8333, 0.8333, 0.1098], ["Si", 0.6667, 1.0, 0.1098], ["Si", 0.8333, 0.3333, 0.1098], ["Si", 0.0, 0.6667, 0.1098], ["Si", 0.0, 0.1667, 0.1098], ["C", 0.1667, 0.6667, 0.1235], ["C", 0.3333, 0.0, 0.1235], ["C", 0.1667, 0.1667, 0.1235], ["C", 0.3333, 0.5, 0.1235], ["C", 0.5, 0.8333, 0.1235], ["C", 0.5, 0.3333, 0.1235], ["C", 0.6667, 0.6667, 0.1235], ["C", 0.8333, 0.0, 0.1235], ["C", 0.6667, 0.1667, 0.1235], ["C", 0.8333, 0.5, 0.1235], ["C", 0.0, 0.8333, 0.1235], ["C", 0.0, 0.3333, 0.1235], ["Si", 0.1667, 0.6667, 0.1647], ["Si", 0.3333, 0.0, 0.1647], ["Si", 0.1667, 0.1667, 0.1647], ["Si", 0.3333, 0.5, 0.1647], ["Si", 0.5, 0.8333, 0.1647], ["Si", 0.5, 0.3333, 0.1647], ["Si", 0.6667, 0.6667, 0.1647], ["Si", 0.8333, 0.0, 0.1647], ["Si", 0.6667, 0.1667, 0.1647], ["Si", 0.8333, 0.5, 0.1647], ["Si", 0.0, 0.8333, 0.1647], ["Si", 0.0, 0.3333, 0.1647], ["C", 1.0, 0.5, 0.1783], ["C", 0.1667, 0.8333, 0.1783], ["C", 0.0, 0.0, 0.1783], ["C", 0.1667, 0.3333, 0.1783], ["C", 0.3333, 0.6667, 0.1783], ["C", 0.3333, 0.1667, 0.1783], ["C", 0.5, 0.5, 0.1783], ["C", 0.6667, 0.8333, 0.1783], ["C", 0.5, 1.0, 0.1783], ["C", 0.6667, 0.3333, 0.1783], ["C", 0.8333, 0.6667, 0.1783], ["C", 0.8333, 0.1667, 0.1783], ["Si", 1.0, 0.5, 0.2196], ["Si", 0.1667, 0.8333, 0.2196], ["Si", 0.0, 0.0, 0.2196], ["Si", 0.1667, 0.3333, 0.2196], ["Si", 0.3333, 0.6667, 0.2196], ["Si", 0.3333, 0.1667, 0.2196], ["Si", 0.5, 0.5, 0.2196], ["Si", 0.6667, 0.8333, 0.2196], ["Si", 0.5, 1.0, 0.2196], ["Si", 0.6667, 0.3333, 0.2196], ["Si", 0.8333, 0.6667, 0.2196], ["Si", 0.8333, 0.1667, 0.2196], ["C", 0.1667, 0.6667, 0.2333], ["C", 0.3333, 0.0, 0.2333], ["C", 0.1667, 0.1667, 0.2333], ["C", 0.3333, 0.5, 0.2333], ["C", 0.5, 0.8333, 0.2333], ["C", 0.5, 0.3333, 0.2333], ["C", 0.6667, 0.6667, 0.2333], ["C", 0.8333, 0.0, 0.2333], ["C", 0.6667, 0.1667, 0.2333], ["C", 0.8333, 0.5, 0.2333], ["C", 0.0, 0.8333, 0.2333], ["C", 0.0, 0.3333, 0.2333], ["H", 0.1667, 0.6667, 0.2566], ["H", 0.3333, 0.0, 0.2566], ["H", 0.1667, 0.1667, 0.2566], ["H", 0.3333, 0.5, 0.2566], ["H", 0.5, 0.8333, 0.2566], ["H", 0.5, 0.3333, 0.2566], ["H", 0.6667, 0.6667, 0.2566], ["H", 0.8333, 0.0, 0.2566], ["H", 0.6667, 0.1667, 0.2566], ["H", 0.8333, 0.5, 0.2566], ["H", 0.0, 0.8333, 0.2566], ["H", 0.0, 0.3333, 0.2566], ["O", 0.381, 0.3516, 0.7501], ["O", 0.6422, 0.0588, 0.6901], ["Y", 0.5378, 0.8006, 0.7971], ["La", 0.8277, 0.6299, 0.8008], ["O", 0.6473, 0.3803, 0.7782], ["O", 0.1889, 0.1348, 0.9102], ["La", 0.3038, 0.967, 0.9285], ["O", 0.9592, 0.2679, 0.8043], ["O", 0.6813, 0.865, 0.6315], ["O", 0.6943, 0.8597, 0.9655], ["O", 0.8245, 0.4736, 0.9024], ["O", 0.7043, 0.377, 0.6925], ["O", 0.6754, 0.3297, 0.6325], ["O", 0.6631, 0.3474, 0.9629], ["Y", 0.5304, 0.7631, 0.9328], ["La", 0.4178, 0.3421, 0.9319], ["La", 0.7284, 0.2361, 0.929], ["O", 0.0222, 0.6751, 0.6849], ["O", 0.2121, 0.1185, 0.8004], ["O", 0.1521, 0.1322, 0.6915], ["O", 0.752, 0.8776, 0.9059], ["La", 0.7004, 0.2307, 0.805], ["La", 0.9745, 0.288, 0.8619], ["O", 0.6357, 0.5634, 0.8433], ["Y", 0.5386, 0.1738, 0.6684], ["O", 0.8399, 0.1611, 0.9645], ["Y", 0.9819, 0.0699, 0.7981], ["O", 0.0112, 0.5024, 0.634], ["O", 0.3647, 0.6813, 0.6321], ["La", 0.4193, 0.3608, 0.8036], ["La", 0.8169, 0.067, 0.6615], ["O", 0.5049, 0.0042, 0.9616], ["O", 0.0027, 0.4961, 0.9619], ["La", 0.9461, 0.0463, 0.9352], ["O", 0.8635, 0.4682, 0.8333], ["La", 0.2058, 0.1122, 0.8615], ["O", 0.7255, 0.1918, 0.8601], ["O", 0.9926, 0.0132, 0.6319], ["La", 0.7808, 0.8305, 0.8584], ["O", 0.0761, 0.8043, 0.9052], ["La", 0.2462, 0.9093, 0.8026], ["O", 0.3297, 0.1542, 0.9647], ["La", 0.0697, 0.6807, 0.7359], ["Y", 0.2274, 0.1261, 0.7367], ["O", 0.4409, 0.869, 0.9038], ["O", 0.5129, 0.2082, 0.9002], ["La", 0.3597, 0.5615, 0.7344], ["O", 0.2865, 0.9445, 0.8544], ["O", 0.3259, 0.6614, 0.9621], ["Y", 0.8403, 0.5136, 0.6594], ["O", 0.4361, 0.1657, 0.7115], ["O", 0.8289, 0.6927, 0.9653], ["La", 0.0496, 0.9048, 0.6676], ["Y", 0.6709, 0.387, 0.865], ["O", 0.9856, 0.815, 0.8339], ["O", 0.0614, 0.6734, 0.7874], ["O", 0.511, 0.2313, 0.832], ["O", 0.509, 0.5261, 0.9647], ["O", 0.8272, 0.6421, 0.7471], ["O", 0.9974, 0.0302, 0.7516], ["Y", 0.1297, 0.5075, 0.7962], ["O", 0.8282, 0.6811, 0.6344], ["O", 0.1453, 0.8178, 0.9644], ["Y", 0.2802, 0.315, 0.6627], ["O", 0.309, 0.7624, 0.7071], ["O", 0.1756, 0.3215, 0.9629], ["O", 0.1404, 0.3218, 0.632], ["O", 0.5503, 0.804, 0.7479], ["O", 0.3741, 0.5653, 0.7916], ["O", 0.1309, 0.5104, 0.7494], ["O", 0.5223, 0.0202, 0.6335], ["O", 0.8178, 0.8817, 0.6855], ["Y", 0.9429, 0.6399, 0.9364], ["O", 0.2381, 0.9285, 0.7496], ["La", 0.567, 0.6789, 0.6659], ["O", 0.768, 0.8516, 0.7958], ["Y", 0.1614, 0.4685, 0.9311], ["O", 0.3121, 0.5172, 0.6828], ["O", 0.4881, 0.4837, 0.6341], ["O", 0.9698, 0.0701, 0.8492], ["La", 0.0744, 0.687, 0.8629], ["La", 0.4712, 0.9688, 0.7311], ["O", 0.3405, 0.1703, 0.6356], ["Y", 0.2116, 0.6569, 0.6652], ["O", 0.5031, 0.9883, 0.7893], ["La", 0.78, 0.828, 0.7369], ["O", 0.3902, 0.5402, 0.9111], ["O", 0.2471, 0.6771, 0.8302], ["O", 0.5857, 0.5937, 0.7112], ["O", 0.2643, 0.352, 0.8462], ["La", 0.3689, 0.5901, 0.8617], ["O", 0.1416, 0.5216, 0.8845], ["Y", 0.6097, 0.4183, 0.7311], ["Y", 0.507, 0.9993, 0.8652], ["O", 0.5675, 0.8409, 0.8453], ["O", 0.174, 0.8255, 0.6344], ["O", 0.9624, 0.2505, 0.9121]]}, "structure_after_r2scan": {"lattice_angstrom": [[9.228, 5.328, 0.0], [-9.228, 5.328, 0.0], [0.0, 0.0, 45.873]], "sites_fractional": [["Si", 0.9992, 0.4994, 0.5983], ["Si", 0.1692, 0.8298, 0.5994], ["Si", 0.0016, 0.0026, 0.5975], ["Si", 0.1628, 0.3299, 0.5972], ["Si", 0.3376, 0.6665, 0.5976], ["Si", 0.3349, 0.1628, 0.5995], ["Si", 0.4953, 0.4927, 0.5985], ["Si", 0.6638, 0.8329, 0.5969], ["Si", 0.5022, 0.9973, 0.5985], ["Si", 0.6656, 0.3308, 0.5972], ["Si", 0.8312, 0.6692, 0.5987], ["Si", 0.8325, 0.1668, 0.5879], ["C", 0.1673, 0.6637, 0.5845], ["C", 0.3343, 0.9974, 0.585], ["C", 0.1691, 0.1661, 0.5841], ["C", 0.3315, 0.4967, 0.584], ["C", 0.5003, 0.8331, 0.583], ["C", 0.4992, 0.3297, 0.5841], ["C", 0.6633, 0.6643, 0.5846], ["C", 0.8333, 0.9991, 0.5829], ["C", 0.6652, 0.1655, 0.5826], ["C", 0.8328, 0.5009, 0.5847], ["C", 0.0012, 0.8336, 0.585], ["C", 0.9993, 0.3344, 0.5829], ["Si", 0.1667, 0.6666, 0.5432], ["Si", 0.333, 0.9991, 0.5435], ["Si", 0.1683, 0.1665, 0.543], ["Si", 0.3335, 0.4993, 0.543], ["Si", 0.4992, 0.8328, 0.5425], ["Si", 0.4994, 0.3328, 0.543], ["Si", 0.6652, 0.6654, 0.5431], ["Si", 0.8332, 0.9991, 0.5414], ["Si", 0.6653, 0.1663, 0.5414], ["Si", 0.8334, 0.5011, 0.5432], ["Si", 0.001, 0.8334, 0.5434], ["Si", 0.0008, 0.3347, 0.5414], ["C", 0.1667, 0.5, 0.5289], ["C", 0.3333, 0.8333, 0.5289], ["C", 0.1667, 1.0, 0.5289], ["C", 0.3333, 0.3333, 0.5289], ["C", 0.5, 0.6667, 0.5289], ["C", 0.5, 0.1667, 0.5289], ["C", 0.6667, 0.5, 0.5289], ["C", 0.8333, 0.8333, 0.5289], ["C", 0.6667, 1.0, 0.5289], ["C", 0.8333, 0.3333, 0.5289], ["C", 0.0, 0.6667, 0.5289], ["C", 0.0, 0.1667, 0.5289], ["Si", 0.1667, 0.5, 0.4876], ["Si", 0.3333, 0.8333, 0.4876], ["Si", 0.1667, 1.0, 0.4876], ["Si", 0.3333, 0.3333, 0.4876], ["Si", 0.5, 0.6667, 0.4876], ["Si", 0.5, 0.1667, 0.4876], ["Si", 0.6667, 0.5, 0.4876], ["Si", 0.8333, 0.8333, 0.4876], ["Si", 0.6667, 1.0, 0.4876], ["Si", 0.8333, 0.3333, 0.4876], ["Si", 0.0, 0.6667, 0.4876], ["Si", 0.0, 0.1667, 0.4876], ["C", 0.1667, 0.6667, 0.4739], ["C", 0.3333, 0.0, 0.4739], ["C", 0.1667, 0.1667, 0.4739], ["C", 0.3333, 0.5, 0.4739], ["C", 0.5, 0.8333, 0.4739], ["C", 0.5, 0.3333, 0.4739], ["C", 0.6667, 0.6667, 0.4739], ["C", 0.8333, 0.0, 0.4739], ["C", 0.6667, 0.1667, 0.4739], ["C", 0.8333, 0.5, 0.4739], ["C", 0.0, 0.8333, 0.4739], ["C", 0.0, 0.3333, 0.4739], ["Si", 0.1667, 0.6667, 0.4327], ["Si", 0.3333, 0.0, 0.4327], ["Si", 0.1667, 0.1667, 0.4327], ["Si", 0.3333, 0.5, 0.4327], ["Si", 0.5, 0.8333, 0.4327], ["Si", 0.5, 0.3333, 0.4327], ["Si", 0.6667, 0.6667, 0.4327], ["Si", 0.8333, 0.0, 0.4327], ["Si", 0.6667, 0.1667, 0.4327], ["Si", 0.8333, 0.5, 0.4327], ["Si", 0.0, 0.8333, 0.4327], ["Si", 0.0, 0.3333, 0.4327], ["C", 1.0, 0.5, 0.4191], ["C", 0.1667, 0.8333, 0.4191], ["C", 0.0, 0.0, 0.4191], ["C", 0.1667, 0.3333, 0.4191], ["C", 0.3333, 0.6667, 0.4191], ["C", 0.3333, 0.1667, 0.4191], ["C", 0.5, 0.5, 0.4191], ["C", 0.6667, 0.8333, 0.4191], ["C", 0.5, 1.0, 0.4191], ["C", 0.6667, 0.3333, 0.4191], ["C", 0.8333, 0.6667, 0.4191], ["C", 0.8333, 0.1667, 0.4191], ["Si", 1.0, 0.5, 0.3778], ["Si", 0.1667, 0.8333, 0.3778], ["Si", 0.0, 0.0, 0.3778], ["Si", 0.1667, 0.3333, 0.3778], ["Si", 0.3333, 0.6667, 0.3778], ["Si", 0.3333, 0.1667, 0.3778], ["Si", 0.5, 0.5, 0.3778], ["Si", 0.6667, 0.8333, 0.3778], ["Si", 0.5, 1.0, 0.3778], ["Si", 0.6667, 0.3333, 0.3778], ["Si", 0.8333, 0.6667, 0.3778], ["Si", 0.8333, 0.1667, 0.3778], ["C", 0.1667, 0.6667, 0.3641], ["C", 0.3333, 0.0, 0.3641], ["C", 0.1667, 0.1667, 0.3641], ["C", 0.3333, 0.5, 0.3641], ["C", 0.5, 0.8333, 0.3641], ["C", 0.5, 0.3333, 0.3641], ["C", 0.6667, 0.6667, 0.3641], ["C", 0.8333, 0.0, 0.3641], ["C", 0.6667, 0.1667, 0.3641], ["C", 0.8333, 0.5, 0.3641], ["C", 0.0, 0.8333, 0.3641], ["C", 0.0, 0.3333, 0.3641], ["H", 0.1667, 0.6667, 0.3408], ["H", 0.3333, 0.0, 0.3408], ["H", 0.1667, 0.1667, 0.3408], ["H", 0.3333, 0.5, 0.3408], ["H", 0.5, 0.8333, 0.3408], ["H", 0.5, 0.3333, 0.3408], ["H", 0.6667, 0.6667, 0.3408], ["H", 0.8333, 0.0, 0.3408], ["H", 0.6667, 0.1667, 0.3408], ["H", 0.8333, 0.5, 0.3408], ["H", 0.0, 0.8333, 0.3408], ["H", 0.0, 0.3333, 0.3408], ["Si", 0.001, 0.4987, 0.9997], ["Si", 0.1638, 0.8311, 0.0009], ["Si", 0.0014, 0.0006, 0.0099], ["Si", 0.1675, 0.3338, 0.9982], ["Si", 0.331, 0.6656, 0.9978], ["Si", 0.3333, 0.1604, 0.0001], ["Si", 0.5013, 0.5038, 0.9985], ["Si", 0.6665, 0.8343, 0.0002], ["Si", 0.4998, 0.0017, 0.9983], ["Si", 0.6694, 0.3376, 0.9977], ["Si", 0.8309, 0.6748, 0.0], ["Si", 0.8334, 0.1675, 0.9997], ["C", 0.1663, 0.6653, 0.0134], ["C", 0.3327, 0.9969, 0.0141], ["C", 0.1693, 0.1692, 0.0137], ["C", 0.3325, 0.4998, 0.0126], ["C", 0.4985, 0.8336, 0.0125], ["C", 0.5002, 0.3338, 0.0121], ["C", 0.6644, 0.668, 0.0142], ["C", 0.8334, 0.0009, 0.0145], ["C", 0.6672, 0.1691, 0.0128], ["C", 0.835, 0.5048, 0.0123], ["C", 0.9996, 0.8337, 0.0156], ["C", 0.0013, 0.3325, 0.0132], ["Si", 0.1674, 0.6662, 0.0544], ["Si", 0.3342, 0.9993, 0.0547], ["Si", 0.168, 0.1682, 0.0557], ["Si", 0.333, 0.5004, 0.0539], ["Si", 0.4987, 0.8325, 0.054], ["Si", 0.5006, 0.3334, 0.0538], ["Si", 0.6653, 0.666, 0.0548], ["Si", 0.8324, 1.0, 0.056], ["Si", 0.6665, 0.1676, 0.054], ["Si", 0.8331, 0.5004, 0.054], ["Si", 0.9997, 0.8322, 0.0564], ["Si", 0.0005, 0.3339, 0.0544], ["C", 0.1667, 0.5, 0.0685], ["C", 0.3333, 0.8333, 0.0685], ["C", 0.1667, 1.0, 0.0685], ["C", 0.3333, 0.3333, 0.0685], ["C", 0.5, 0.6667, 0.0685], ["C", 0.5, 0.1667, 0.0685], ["C", 0.6667, 0.5, 0.0685], ["C", 0.8333, 0.8333, 0.0685], ["C", 0.6667, 1.0, 0.0685], ["C", 0.8333, 0.3333, 0.0685], ["C", 0.0, 0.6667, 0.0685], ["C", 0.0, 0.1667, 0.0685], ["Si", 0.1667, 0.5, 0.1098], ["Si", 0.3333, 0.8333, 0.1098], ["Si", 0.1667, 1.0, 0.1098], ["Si", 0.3333, 0.3333, 0.1098], ["Si", 0.5, 0.6667, 0.1098], ["Si", 0.5, 0.1667, 0.1098], ["Si", 0.6667, 0.5, 0.1098], ["Si", 0.8333, 0.8333, 0.1098], ["Si", 0.6667, 1.0, 0.1098], ["Si", 0.8333, 0.3333, 0.1098], ["Si", 0.0, 0.6667, 0.1098], ["Si", 0.0, 0.1667, 0.1098], ["C", 0.1667, 0.6667, 0.1235], ["C", 0.3333, 0.0, 0.1235], ["C", 0.1667, 0.1667, 0.1235], ["C", 0.3333, 0.5, 0.1235], ["C", 0.5, 0.8333, 0.1235], ["C", 0.5, 0.3333, 0.1235], ["C", 0.6667, 0.6667, 0.1235], ["C", 0.8333, 0.0, 0.1235], ["C", 0.6667, 0.1667, 0.1235], ["C", 0.8333, 0.5, 0.1235], ["C", 0.0, 0.8333, 0.1235], ["C", 0.0, 0.3333, 0.1235], ["Si", 0.1667, 0.6667, 0.1647], ["Si", 0.3333, 0.0, 0.1647], ["Si", 0.1667, 0.1667, 0.1647], ["Si", 0.3333, 0.5, 0.1647], ["Si", 0.5, 0.8333, 0.1647], ["Si", 0.5, 0.3333, 0.1647], ["Si", 0.6667, 0.6667, 0.1647], ["Si", 0.8333, 0.0, 0.1647], ["Si", 0.6667, 0.1667, 0.1647], ["Si", 0.8333, 0.5, 0.1647], ["Si", 0.0, 0.8333, 0.1647], ["Si", 0.0, 0.3333, 0.1647], ["C", 1.0, 0.5, 0.1783], ["C", 0.1667, 0.8333, 0.1783], ["C", 0.0, 0.0, 0.1783], ["C", 0.1667, 0.3333, 0.1783], ["C", 0.3333, 0.6667, 0.1783], ["C", 0.3333, 0.1667, 0.1783], ["C", 0.5, 0.5, 0.1783], ["C", 0.6667, 0.8333, 0.1783], ["C", 0.5, 1.0, 0.1783], ["C", 0.6667, 0.3333, 0.1783], ["C", 0.8333, 0.6667, 0.1783], ["C", 0.8333, 0.1667, 0.1783], ["Si", 1.0, 0.5, 0.2196], ["Si", 0.1667, 0.8333, 0.2196], ["Si", 0.0, 0.0, 0.2196], ["Si", 0.1667, 0.3333, 0.2196], ["Si", 0.3333, 0.6667, 0.2196], ["Si", 0.3333, 0.1667, 0.2196], ["Si", 0.5, 0.5, 0.2196], ["Si", 0.6667, 0.8333, 0.2196], ["Si", 0.5, 1.0, 0.2196], ["Si", 0.6667, 0.3333, 0.2196], ["Si", 0.8333, 0.6667, 0.2196], ["Si", 0.8333, 0.1667, 0.2196], ["C", 0.1667, 0.6667, 0.2333], ["C", 0.3333, 0.0, 0.2333], ["C", 0.1667, 0.1667, 0.2333], ["C", 0.3333, 0.5, 0.2333], ["C", 0.5, 0.8333, 0.2333], ["C", 0.5, 0.3333, 0.2333], ["C", 0.6667, 0.6667, 0.2333], ["C", 0.8333, 0.0, 0.2333], ["C", 0.6667, 0.1667, 0.2333], ["C", 0.8333, 0.5, 0.2333], ["C", 0.0, 0.8333, 0.2333], ["C", 0.0, 0.3333, 0.2333], ["H", 0.1667, 0.6667, 0.2566], ["H", 0.3333, 0.0, 0.2566], ["H", 0.1667, 0.1667, 0.2566], ["H", 0.3333, 0.5, 0.2566], ["H", 0.5, 0.8333, 0.2566], ["H", 0.5, 0.3333, 0.2566], ["H", 0.6667, 0.6667, 0.2566], ["H", 0.8333, 0.0, 0.2566], ["H", 0.6667, 0.1667, 0.2566], ["H", 0.8333, 0.5, 0.2566], ["H", 0.0, 0.8333, 0.2566], ["H", 0.0, 0.3333, 0.2566], ["O", 0.3567, 0.3129, 0.7495], ["O", 0.6177, 0.0239, 0.6911], ["Y", 0.511, 0.7525, 0.7972], ["La", 0.801, 0.5821, 0.8013], ["O", 0.6186, 0.3352, 0.7782], ["O", 0.1438, 0.0552, 0.911], ["La", 0.2842, 0.9254, 0.929], ["O", 0.9305, 0.2224, 0.8032], ["O", 0.6741, 0.849, 0.632], ["O", 0.6827, 0.8525, 0.9653], ["O", 0.7989, 0.4355, 0.9003], ["O", 0.6896, 0.3476, 0.6925], ["O", 0.6658, 0.3162, 0.6324], ["O", 0.682, 0.3497, 0.9619], ["Y", 0.5278, 0.7246, 0.9325], ["La", 0.3858, 0.3134, 0.9316], ["La", 0.6873, 0.1794, 0.9284], ["O", 0.0046, 0.6549, 0.6852], ["O", 0.1833, 0.0699, 0.8003], ["O", 0.1381, 0.1083, 0.6915], ["O", 0.7442, 0.8122, 0.907], ["La", 0.6688, 0.1847, 0.8054], ["La", 0.9376, 0.2335, 0.8618], ["O", 0.599, 0.5134, 0.8431], ["Y", 0.5241, 0.1506, 0.6683], ["O", 0.8336, 0.1522, 0.9648], ["Y", 0.9557, 0.0272, 0.7978], ["O", 0.9955, 0.4905, 0.6341], ["O", 0.3554, 0.674, 0.6328], ["La", 0.3902, 0.3113, 0.803], ["La", 0.7998, 0.0425, 0.664], ["O", 0.4979, 0.0094, 0.9629], ["O", 0.0015, 0.4883, 0.9637], ["La", 0.919, 0.0043, 0.9357], ["O", 0.8291, 0.4139, 0.8327], ["La", 0.1802, 0.0658, 0.8619], ["O", 0.6877, 0.1438, 0.8611], ["O", 0.9896, 0.0115, 0.6326], ["La", 0.7553, 0.7809, 0.8577], ["O", 0.091, 0.6878, 0.9132], ["La", 0.2201, 0.8642, 0.8045], ["O", 0.3172, 0.1407, 0.9651], ["La", 0.0469, 0.6463, 0.7364], ["Y", 0.2043, 0.0881, 0.7368], ["O", 0.4793, 0.8835, 0.9082], ["O", 0.4819, 0.1942, 0.902], ["La", 0.3323, 0.5193, 0.7342], ["O", 0.2565, 0.8921, 0.8599], ["O", 0.326, 0.6596, 0.9619], ["Y", 0.8199, 0.4961, 0.6599], ["O", 0.4164, 0.1298, 0.7117], ["O", 0.8385, 0.7065, 0.9655], ["La", 0.033, 0.8819, 0.6668], ["Y", 0.6342, 0.3387, 0.8654], ["O", 0.9569, 0.7638, 0.8359], ["O", 0.0354, 0.6323, 0.7876], ["O", 0.4737, 0.1768, 0.8321], ["O", 0.5071, 0.5158, 0.9631], ["O", 0.7993, 0.5989, 0.7476], ["O", 0.9724, 0.9887, 0.7511], ["Y", 0.0993, 0.4634, 0.7961], ["O", 0.8267, 0.6732, 0.6345], ["O", 0.1362, 0.8189, 0.9665], ["Y", 0.2641, 0.2919, 0.6625], ["O", 0.2868, 0.7285, 0.7075], ["O", 0.1694, 0.3237, 0.9622], ["O", 0.1355, 0.3193, 0.6319], ["O", 0.5239, 0.76, 0.7484], ["O", 0.3445, 0.5192, 0.7925], ["O", 0.1062, 0.4738, 0.7496], ["O", 0.5284, 0.0128, 0.633], ["O", 0.7972, 0.8561, 0.6865], ["Y", 0.8916, 0.5777, 0.9386], ["O", 0.2172, 0.8914, 0.7507], ["La", 0.5417, 0.6618, 0.6666], ["O", 0.7432, 0.8067, 0.7956], ["Y", 0.1491, 0.4723, 0.9301], ["O", 0.2869, 0.4895, 0.6826], ["O", 0.4826, 0.4764, 0.6342], ["O", 0.9414, 0.0204, 0.8482], ["La", 0.0419, 0.6284, 0.8648], ["La", 0.448, 0.9308, 0.7318], ["O", 0.3377, 0.1619, 0.6355], ["Y", 0.192, 0.6317, 0.6649], ["O", 0.4746, 0.9386, 0.7916], ["La", 0.7547, 0.7865, 0.7374], ["O", 0.3675, 0.5141, 0.9101], ["O", 0.2212, 0.6356, 0.83], ["O", 0.5615, 0.554, 0.7098], ["O", 0.2359, 0.298, 0.8449], ["La", 0.3406, 0.533, 0.8587], ["O", 0.1154, 0.4591, 0.8815], ["Y", 0.587, 0.38, 0.7309], ["Y", 0.4822, 0.9436, 0.8641], ["O", 0.5398, 0.7858, 0.8458], ["O", 0.1702, 0.8182, 0.6349], ["O", 0.9123, 0.1844, 0.9104]]}, "definitions": "The barrier for holes is the channel's valence edge less the insulator's, and that for electrons is the insulator's conduction edge less the channel's. By our own rule, the glass's valence edge passes over one filled level for every 20 anions, which in oxides usually puts it 0.2 to 0.7 eV under the highest, and with nitrogen can put it further. Its conduction edge passes over up to as many empty levels that are spread over fewer than ten atoms.", "notes_on_the_results": {"caveats": ["Half or more of this design's stacks partly crystallised, so its mean barriers aren't those of a wholly amorphous insulator."]}, "run_times": ["r²SCAN and HSE06 on the channel's crystal (8 atoms): 8 s on 16 vCPUs (Intel Xeon).", "melt, quench and vibrations of the glass with PET-MAD, 6 runs (95 atoms): 1,026 to 1,241 s each on 4 vCPUs (AMD EPYC, Intel Xeon).", "r²SCAN relaxation of the glass in the DFT code, 6 runs (95 atoms): 117 to 526 s each on 16 vCPUs (AMD EPYC).", "levels of the glass in the DFT code, once with HSE06 and twice with dielectric-dependent PBE0, 6 runs (95 atoms): 269 to 451 s each on 16 vCPUs (AMD EPYC).", "melt and quench of the insulator on the channel with PET-MAD, 10 runs (265 atoms): 1,168 to 1,535 s each on 16 vCPUs (AMD EPYC).", "r²SCAN relaxation of the stack in the DFT code, 10 runs (361 atoms): 256 to 738 s each on 16 vCPUs (AMD EPYC, Intel Xeon)."]}